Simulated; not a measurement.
{"formula": "SrPd2InGa2", "space_group": "P-3m1", "property": "electric field gradients and quadrupole couplings", "method": {"name": "r²SCAN", "program": "our DFT code", "known_error": "In our tests on 74 crystals, 83 quadrupole couplings of various elements lay typically 10% from the measured ones, and within 25% four times in five, though small ones can be far off."}, "notes": ["The gradients are for atoms at rest. Vzz is the tensor's principal value of largest size. A coupling is the size of eQVzz/h, for the isotope's tabulated quadrupole moment Q (Stone, IAEA, INDC(NDS)-0833, 2021).", "Spin–orbit coupling is left out, which can move the gradients at and beside In. In our tests it moved some heavy elements' by next to nothing, and Bi's in Bi₂Se₃ by over half.", "The gradient at Pd is what is left of large parts that cancel. In our repeats of gradients over 0.3 × 10²¹ V/m² that passed our other checks, our DFT code's and VASP's sizes differed by over a quarter at 3 of 36 sites of Pd and 12 of 55 of Pt."], "caution": "Some of these results are doubtful; see the notes after them.", "values": {"sites": {"Sr": {"Vzz_1e21_V_per_m2": -1.63, "asymmetry": 0.0, "isotope": "87Sr", "quadrupole_coupling_size_MHz": 12.0, "highest_NQR_line_MHz": 2.0}, "Pd": {"Vzz_1e21_V_per_m2": 0.88, "asymmetry": 0.0, "isotope": "105Pd", "quadrupole_coupling_size_MHz": 14.0, "highest_NQR_line_MHz": 4.21}, "In": {"Vzz_1e21_V_per_m2": 9.04, "asymmetry": 0.0, "isotope": "115In", "quadrupole_coupling_size_MHz": 169, "highest_NQR_line_MHz": 28.1}, "Ga": {"Vzz_1e21_V_per_m2": 4.42, "asymmetry": 0.0, "Vzz_axis": "along c (towards a neighbouring Pd)", "isotope": "69Ga", "quadrupole_coupling_size_MHz": 18.3, "highest_NQR_line_MHz": 9.14}}}, "structure": {"cell": {"a": 4.416, "c": 7.441}, "sites": [["Sr", "1a", 0, 0, 0], ["Pd", "2d", "1/3", "2/3", 0.3403], ["In", "1b", 0, 0, 0.5], ["Ga", "2d", "1/3", "2/3", 0.7128]], "relaxed_in": "r²SCAN", "starting_structure": "a calculated one from the Alexandria database"}, "ground_state": {"method": "r²SCAN", "program": "our DFT code", "energy_above_hull_meV_per_atom": 60, "magnetic_order": "none"}, "notes_on_the_results": {"notes": ["By Löwdin's projections, Ga's p orbital along the axis of Vzz holds 0.72 electrons, and the two across it 0.74 each on average. These counts move charge from anions to cations, so they compare only between sites with like neighbours, and to about 0.03 electron. In our tests an imbalance of under 0.2 electron followed the gradient poorly.", "At Sr, Pd and In, a coarser mesh of k-points may change the gradient by up to a quarter, or by 0.04 × 10²¹ V/m² where it is small."]}, "run_times": {"this_property": ["Our DFT code, r²SCAN single point with electric field gradients (6 atoms, 3,600 k-points): 17 s on 16 vCPUs (AMD EPYC).", "Our DFT code, r²SCAN single point with electric field gradients (6 atoms, 1,944 k-points): 18 s on 4 vCPUs (AMD EPYC).", "Our DFT code, r²SCAN single point (6 atoms, 847 k-points): 16 s on 4 vCPUs (AMD EPYC).", "Together these used 6.8 vCPU-minutes."]}}